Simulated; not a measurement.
{"formula": "Bi2NpO6", "space_group": "Pnnm", "property": "magnetic ground state among collinear orders", "method": {"name": "r²SCAN", "program": "dft", "known_error": "On compounds of Ce, Yb and the actinides in our tests, it told rightly whether a magnet has a net moment or is an antiferromagnet in 29 of 41, and gave moments to 30 of 43 that have no magnetic order."}, "notes": ["The moments are spins alone, and a site's is that within a sphere whose radius is about 0.4 of its atom's shortest bond.", "A label such as O1 counts that element's sites, in the structure's order.", "The values with spin–orbit coupling rest on a further run, with no atom moved and the spins started along c. All the others leave it out. A small change in an actinide's spin doesn't show that the coupling matters little.", "A partly filled 5f shell has several states in r²SCAN, and a calculation can end in one that is up to 0.1 eV per atom above the lowest, with another gap and another ranking of the magnetic orders.", "The moments on neptunium are the spins alone, without the orbital moment, which opposes the spin and is usually as large or larger. The real moments on neptunium, and their order, may be quite different, or they may vanish.", "r²SCAN puts the filled 5f levels of neptunium too high and the empty ones too low, so the real gap may be much wider than r²SCAN's, as it was by 1.5 to 2 eV in our tests of three dioxides.", "With spin–orbit coupling a gap in r²SCAN is usually too narrow, so it needn't be nearer the real one than the gap without."], "caution": "Some of these results are doubtful; see the notes after them.", "structure": {"cell": {"a": 4.968, "b": 6.054, "c": 10.138}, "sites": [["Bi", "4e", 0, 0, 0.2023], ["Np", "2c", 0, 0.5, 0], ["O", "4g", 0.211, 0.2475, 0], ["O", "8h", 0.23, 0.6586, 0.1607]], "relaxed_in": "r²SCAN", "starting_structure": "a calculated one from the Open Quantum Materials Database"}, "values": {"magnetic_order": "ferromagnetic", "kind_of_order_is_decided_in_this_method": false, "net_moment_μB_per_formula_unit": 1.0, "magnetisation_T": 0.076, "site_moments_μB": {"Np": 0.88, "O1": -0.04}, "with_spin_orbit": {"sizes_of_spin_moments_μB": {"Np": 0.81}, "net_spin_moment_μB_per_formula_unit": 0.93}, "without_it_on_the_same_k_points": {"sizes_of_spin_moments_μB": {"Np": 0.88}, "net_spin_moment_μB_per_formula_unit": 1.0}, "list_of_orders": [{"order": "spins opposed in all of the Np–Np pairs at 4.97 Å, none at 6.05 Å and half at 6.41 Å", "energy_meV_per_magnetic_atom": -0.1}, {"order": "spins opposed in all of the Np–Np pairs at 4.97 Å, all at 6.05 Å and half at 6.41 Å", "energy_meV_per_magnetic_atom": 0.0}, {"order": "parallel spins", "energy_meV_per_magnetic_atom": 0}, {"order": "spins opposed in none of the Np–Np pairs at 4.97 Å, none at 6.05 Å and half at 6.41 Å", "energy_meV_per_magnetic_atom": 0.2}]}, "ground_state": {"method": "r²SCAN", "program": "dft", "energy_above_hull_meV_per_atom": 69}, "notes_on_the_results": {"notes": ["By their coarse meshes of k-points, the list's energies can be several meV off.", "The lowest orders that were compared lie within 1 meV per magnetic atom of each other, so in this method the crystal would order only below about 10 K, if at all, unless other pairs of spins couple more strongly.", "The crystal lies 69 meV per atom above another structure of this formula, one built by analogy with a form of Bi₂MoO₆, in space group Pca2_1.", "The magnetic order is undecided, since the lowest states are too close to rank with confidence. One of them has opposed spins and no net moment, and the values are for another.", "No state is clearly lower than this one, of those found from seven collinear starts. The list's distances and energies, per Np, are from rougher runs with fewer k-points, on the structure relaxed from parallel spins. With the full k-points, and relaxed only where that promised a gain, the best other state lies 0.1 meV per Np lower. That is so slight that parallel spins are shown by convention. The gap depends on the order: in r²SCAN and on the same k-points, another state, with opposed spins and no net moment, has a gap that is 0.09 eV wider. The list leaves out further states, from +0.2 up."]}}